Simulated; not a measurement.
{"reaction": "PH2(NMe2) → PH2 + NMe2", "what": "Loss of NMe2 from (dimethylamino)phosphine as a radical, in the gas", "ligands": {"NMe2": "dimethylamido"}, "about": "Each species is calculated as one uncharged molecule in vacuum, in its lowest form found, whatever its form in a real solid, liquid or vapour. Molecules are chosen to fill series, and some have never been made.", "series": ["Loss of NMe2 from MH2(NMe2) as a radical, in the gas", "Loss of X from PH2X as a radical, in the gas", "Loss of NMe2 from P(NMe2)Z2 as a radical, in the gas"], "method": {"program": "The DFT code, in Gaussian basis sets, with all electrons and scalar relativity (X2C).", "structures": "Shapes, conformers and spins were searched with the learned potential OrbMol-v2. The lowest few of each spin were then relaxed in PBE0-D3(BJ), which also gave the harmonic vibrations. That used x2c-TZVPPall on C and H, and the energies' basis on other atoms.", "energies": "Single points on those structures, each with a search for lower electronic states, in x2c-TZVPPall (quadruple zeta from K on) with added diffuse functions, and with no counterpoise correction. Open shells are unrestricted, and so is a singlet where that lowers it. Each species has the spin that is lowest in ωB97M-V, which is the main method. ωB97M(2) is a double hybrid.", "CCSD(T)": "On restricted Hartree–Fock orbitals, in x2c-TZVPPall, plus MP2's change on going to x2c-QZVPPall with added diffuse functions. Hf to Hg instead have cc-pwCVTZ-PP and cc-pwCVQZ-PP, with core potentials. The valence is correlated, with any shells just under it, and the rest is frozen. It isn't extrapolated to a complete basis.", "thermal_terms": "An ideal gas at 1 bar, of rigid rotors with PBE0-D3(BJ)'s unscaled harmonic vibrations. The entropy of modes under about 100 cm⁻¹ is damped by Grimme's formula. Only one conformer counts, so entropies and free energies of floppy molecules are rough. All the methods share these terms, and the spin–orbit shift.", "charges_and_bond_orders": "Intrinsic charges and spin populations come from the DFT code's own form of intrinsic atomic orbitals, and bond orders are Wiberg–Mayer indices in similar orbitals.", "spin_orbit_coupling": "Only degenerate radicals' first-order lowering is counted, from their PBE0 orbitals, or for a free atom from the DFT code's built-in PBE atom."}, "check_against_measurements": "This reaction counts as unchecked, as the check had too few cases like it. On 36 measured main-group bond enthalpies (nearly all to H, halogens or alkyls, and none of them to Ga or In), ωB97M-V is off by a mean of 10 kJ/mol (3.1%), and passes the marks that were set beforehand.", "check_of_the_search": "Of 139 random reactions that were searched again, with 2.5 times the effort and other random starts, 0 of 263 species and 2 of 32 saddles came out over 4 kJ/mol lower. The largest fall in a barrier was 41 kJ/mol (13%). The reaction enthalpies moved by a mean of 0.1 kJ/mol (0.04%). That leaves out 1 whose repeat hadn't ended.", "products_less_reactants": {"enthalpy_at_298_K_kJ_per_mol": {"ωB97M-V": 280.6, "PBE0-D3(BJ)": 265.1, "r²SCAN-D4": 246.1, "ωB97M(2)": 284.8, "CCSD(T)": 276.0}, "agreement": "The 5 values agree on its sign. They span 39 kJ/mol, or 14% of ωB97M-V's.", "its_parts_kJ_per_mol": {"ωB97M-V electronic energy": 299.2, "spin–orbit shift": 0.0, "PBE0-D3(BJ) zero-point energy": -25.2, "heating to 298 K": 6.6}, "PBE0-D3(BJ)_entropy_at_298_K_J_per_mol_K": 171, "ωB97M-V_Gibbs_energy_at_1_bar_kJ_per_mol": {"298 K": 230, "500 K": 196, "700 K": 162}, "D3(BJ)_dispersion's_part_of_PBE0's_value_kJ_per_mol": 9.4}, "the_broken_bond_in_PBE0-D3(BJ)": {"ligand": "NMe2", "distances_Å": {"P–N": 1.702}, "bond_order": 0.96, "relaxed_force_constant_N_per_m": 364, "ligand's_intrinsic_charge_e": -0.26, "ligand's_Bader_charge_e": -0.68, "electronic_energy_to_part_the_unrelaxed_fragments_kJ_per_mol": 286, "their_relaxation_afterwards_kJ_per_mol": {"the rest": 0, "the ligand": -3}}, "ceilings_on_the_rate": {"method": "A rough ceiling, as no path was searched: the equilibrium constant, times the rate at which the two products would rejoin if every collision of hard spheres 5 Å across did so, and at most kT/h. A barrier to rejoining, a change of spin or the need to line up makes the real rate lower, perhaps by powers of ten. It's the forward rate alone, in the high-pressure limit, so a small molecule at a reactor's pressure can be far slower, and a surface far faster. The rates aren't checked against measurements, and an error of 10 kJ/mol changes one 8-fold at 300 °C. The methods share their entropies, whose error can be tenfold too, and isn't in the spread.", "200 °C": {"log10_of_the_rate_per_s": {"ωB97M-V": -12.2, "PBE0-D3(BJ)": -10.4, "r²SCAN-D4": -8.4, "ωB97M(2)": -12.6, "CCSD(T)": -11.6}, "spread_across_methods_in_powers_of_ten": 4.3, "in_ωB97M-V": {"set_by": "the products' parting", "ΔH_kJ_per_mol": 281, "log10_of_the_prefactor_of_exp(−ΔH/RT)_per_s": 18.9}}, "300 °C": {"log10_of_the_rate_per_s": {"ωB97M-V": -6.8, "PBE0-D3(BJ)": -5.4, "r²SCAN-D4": -3.7, "ωB97M(2)": -7.2, "CCSD(T)": -6.4}, "spread_across_methods_in_powers_of_ten": 3.5, "in_ωB97M-V": {"set_by": "the products' parting", "ΔH_kJ_per_mol": 281, "log10_of_the_prefactor_of_exp(−ΔH/RT)_per_s": 18.8}}, "400 °C": {"log10_of_the_rate_per_s": {"ωB97M-V": -3.1, "PBE0-D3(BJ)": -1.9, "r²SCAN-D4": -0.4, "ωB97M(2)": -3.4, "CCSD(T)": -2.7}, "spread_across_methods_in_powers_of_ten": 3.0, "in_ωB97M-V": {"set_by": "the products' parting", "ΔH_kJ_per_mol": 280, "log10_of_the_prefactor_of_exp(−ΔH/RT)_per_s": 18.7}}}, "species": [{"species": "PH2(NMe2)", "name": "(dimethylamino)phosphine", "formula": "C2H8NP", "spin": "singlet", "starts_relaxed": {"by the learned potential": 24, "by DFT, until clearly higher": 1}, "in_PBE0-D3(BJ)": {"bonds_to_the_centre": [{"ligand": "H", "count": 1, "distances_Å": {"P–H": 1.42}, "bond_order": 0.96, "relaxed_force_constant_N_per_m": 325, "ligand's_intrinsic_charge_e": -0.02}, {"ligand": "H", "count": 1, "distances_Å": {"P–H": 1.438}, "bond_order": 0.92, "relaxed_force_constant_N_per_m": 290, "ligand's_intrinsic_charge_e": -0.07}, {"ligand": "NMe2", "count": 1, "distances_Å": {"P–N": 1.702}, "bond_order": 0.96, "relaxed_force_constant_N_per_m": 364, "ligand's_intrinsic_charge_e": -0.26}], "angles_degrees": {"H–P–H": [92], "H–P–N": [98, 103]}, "centre's_charge_e": {"intrinsic": 0.35, "Bader": 1.74}, "dipole_moment_D": 1.39, "highest_filled_level_eV": -6.6, "orbital_gap_eV": 6.32, "zero_point_energy_kJ_per_mol": 263.2, "entropy_at_298_K_J_per_mol_K": 321, "strongest_harmonic_infrared_bands_[cm⁻¹,km/mol]": [[901, 78], [2263, 139], [2386, 73], [2973, 149], [3064, 72]], "atoms_Å": "P 0.000 0.000 0.000; H -0.237 -0.402 1.341; H -0.389 1.356 0.283; C 2.376 0.231 -1.187; N 1.698 0.077 0.083; C 2.318 0.820 1.155; H 1.877 -0.369 -1.948; H 2.404 1.274 -1.535; H 3.409 -0.118 -1.097; H 2.216 1.909 1.027; H 1.866 0.547 2.108; H 3.385 0.583 1.202"}}, {"species": "PH2", "name": "phosphorus dihydride", "formula": "H2P", "spin": "doublet", "⟨S²⟩_in_ωB97M-V": 0.753, "starts_relaxed": {"by the learned potential": 8, "by DFT, until clearly higher": 3}, "in_PBE0-D3(BJ)": {"bonds_to_the_centre": [{"ligand": "H", "count": 2, "distances_Å": {"P–H": 1.423}, "bond_order": 1.0, "relaxed_force_constant_N_per_m": 329, "ligand's_intrinsic_charge_e": 0.01}], "angles_degrees": {"H–P–H": [91]}, "centre's_charge_e": {"intrinsic": -0.02, "Bader": 1.03}, "centre's_intrinsic_spin_population": 1.05, "dipole_moment_D": 0.58, "highest_filled_level_eV": -7.24, "orbital_gap_eV": 4.13, "zero_point_energy_kJ_per_mol": 35.3, "entropy_at_298_K_J_per_mol_K": 213, "strongest_harmonic_infrared_bands_[cm⁻¹,km/mol]": [[1116, 17], [2388, 48], [2398, 57]], "atoms_Å": "P 0.000 0.000 0.000; H -0.328 -0.285 1.355; H 1.155 -0.830 0.067"}}, {"species": "NMe2", "name": "dimethylaminyl radical", "formula": "C2H6N", "smiles": "C[N]C", "spin": "doublet", "⟨S²⟩_in_ωB97M-V": 0.754}], "run_times": ["search over shapes, conformers and spins, with the learned potential OrbMol-v2, 3 runs (3 to 12 atoms): 6 to 20 s each on 4 vCPUs (AMD EPYC).", "PBE0-D3(BJ) relaxations and vibrations, in the DFT code, 3 runs (3 to 12 atoms): 12 to 84 s each on 4 vCPUs (AMD EPYC).", "single points in four functionals, with PBE0's charges and bond orders, in the DFT code, 3 runs (3 to 12 atoms): 11 to 74 s each on 4 vCPUs (AMD EPYC).", "CCSD(T) in a triple-zeta basis, and MP2 in a quadruple-zeta one, in the DFT code, 2 runs (9 to 12 atoms): 28 to 41 s each on 8 vCPUs (AMD EPYC).", "CCSD(T) in a triple-zeta basis, and MP2 in a quadruple-zeta one, in the DFT code (3 atoms): 4 s on 4 vCPUs (AMD EPYC).", "PBE0-D3(BJ) single points of the two unrelaxed fragments, in the DFT code (3 atoms): 8 s on 4 vCPUs (AMD EPYC)."]}